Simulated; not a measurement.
{"formula": "Tl3PmAc2S6", "space_group": "C2/m", "property": "refractive index and optical absorption", "method": {"name": "r²SCAN+rVV10 by independent particles, moved to HSE06's gap, without excitons, local fields, phonons or spin–orbit coupling", "program": "our DFT code", "known_error": "We have no test with 4f electrons held in the core, and in our tests on 54 other crystals with direct gaps over 1.2 eV, it missed the refractive index measured below the gap by 3% on average."}, "notes": ["If p, d or f levels of Tl form a band edge, spin–orbit coupling mixes them, which can brighten a weak or forbidden transition, though not one that parity forbids, and can shrink the spread between polarisations. The 4f electrons of Pm are held in the core, so every transition from or to them is missing, and the real crystal can absorb light below these onsets.", "The onsets share the error of HSE06's gap. In our tests on six semiconductors with 4f electrons in the core, HSE06's gap was narrower than the measured one, mostly an edge of absorption, by 0.35 eV on average and by up to 0.6.", "Coordinates of k are in the reciprocal axes of the conventional cell.", "The remaining notes are on the crystal's structure and ground state.", "Pm is calculated as trivalent, with its 4f electrons held in the core, so their moment and levels are left out. Its PAW file is pslibrary's, regenerated with an added f projector that was set by agreement with VASP.", "The gap in r²SCAN+rVV10 is usually too narrow, but the 4f levels that are left out, above all Pr's and Tb's, can really lie inside a wide gap, and make the real one narrower still.", "The ground state's values with spin–orbit coupling are our DFT code's without it, plus the changes that VASP finds in r²SCAN, since our DFT code can't add it with our PAW files that hold 4f electrons in the core."], "structure": {"cell": {"a": 7.472, "b": 12.926, "c": 7.764, "beta": 108.64}, "sites": [["Tl", "2a", 0, 0, 0], ["Tl", "4g", 0, 0.3339, 0], ["Pm", "2d", 0, 0.5, 0.5], ["Ac", "4h", 0, 0.1667, 0.5], ["S", "4i", 0.2521, 0, 0.7143], ["S", "8j", 0.2297, 0.3405, 0.7103]], "relaxed_in": "r²SCAN+rVV10", "starting_structure": "a calculated one from the Alexandria database"}, "values": {"refractive_index_at_long_wavelengths": 2.51, "electronic_permittivity": 6.3, "refractive_index_at_589_nm": 2.68, "refractive_index_at_589_nm_by_polarisation": {"along a": 2.68, "along b": 2.68, "perpendicular to the ab plane": 2.69}, "birefringence_at_long_wavelengths": 0.007, "birefringence_at_589_nm": 0.013, "abbe_number": 11, "onset_of_direct_absorption_at_1_per_μm_eV": 3.21, "onset_above_band_gap_eV": 0.58, "onset_of_direct_absorption_at_10_per_μm_eV": 3.89, "direct_absorption_at_589_nm_per_μm": 0, "efficiency_of_an_ideal_solar_cell_0.5_μm_thick_by_direct_absorption_percent": 3.2}, "ground_state": {"method": "r²SCAN+rVV10", "program": "our DFT code", "energy_above_hull_meV_per_atom": 35, "magnetic_order_without_4f_moments": "none"}, "notes_on_the_results": {"notes": ["Every transition is moved up by 0.35 eV, which makes the least direct gap 2.81 eV, as in HSE06. The band gap in HSE06 is 2.63 eV, and without phonons nothing is absorbed between the two.", "The transition across r²SCAN+rVV10's least direct gap, at the zone-boundary point k = (0, 0, 0.5), is weak: its Kane energy 2|p|²/m is 0.97 eV, as a mean over polarisations. The first transition at that point whose mean Kane energy is 1 eV or more lies 1.13 eV higher.", "Direct absorption that is under 1 per μm, but can still matter in a thick piece, begins at the least direct gap of 2.81 eV.", "Some polarisation reaches 1 per μm at 3.00 eV, and at 3.38 eV all of them do, a spread of 0.38 eV. The first polarisation lies nearly perpendicular to the ab plane and the last at 4° from a, 88° apart.", "Up to 10 eV, the mean ε₂, smoothed by 0.1 eV, has peaks of 14 at 5.2 eV and 3.7 at 8.2 eV.", "Sunlight (AM1.5G) offers 4.7 mA/cm² above the band gap of 2.63 eV, of which a film 500 nm thick on a mirror, with no reflection at its front, absorbs 1.5 by direct transitions. With only the radiative loss of a perfect absorber with that gap, a film's efficiency would be 3.2%.", "Spin–orbit coupling, which is left out, narrows the least direct gap by an estimated 0.13 eV, and may move the onsets by as much. The Abbe number would be lower, with the edge so near to blue light."]}, "run_times": {"this_property": ["Our DFT code, HSE06 single point with band energies (12 atoms, 3×3×3 k-mesh, bands at 9 k-points): 4.7 min on 32 vCPUs (Intel Xeon).", "Our DFT code, r²SCAN+rVV10 single point with independent-particle optics, 2 runs (12 atoms, 60 k-points): 87 s (1 k-point for the optics, 52 empty bands) and 44 min (92 empty bands, k·p interpolation between the k-points) on 4 vCPUs (Intel Xeon).", "Together these used 5.5 vCPU-hours."]}}